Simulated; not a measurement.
{"material": "amorphous Ga₂₁Se₇₉", "family": "infrared chalcogenide glasses", "design": {"base": "Se", "second": "Ga", "second_percent": 21, "third": null, "third_percent": 0, "fourth": null, "fourth_percent": 0}, "nominal_atomic_percent": {"Ga": 21.0, "Se": 79.0}, "method": "A learned potential (a NEP) made 4 melts of about 100 atoms at 1400 K. The DFT code then cooled them on r²SCAN+rVV10's own forces, from 1200 to 300 K at 14 K/ps under 0.3 GPa, at Γ, with large-core PAW datasets, a cutoff of 300 eV, a smearing of 0.15 eV, steps of 10 fs and a loose convergence of the electrons. It then relaxed the atoms and the volume at 0 K, with its usual datasets. The load was chosen to bring six trial glasses near their measured densities when a learned potential cooled them. So fast a quench leaves more disorder than a real glass has, and the composition may really crystallise or unmix. The DFT code calculated the cells in r²SCAN+rVV10 at Γ, without spin. A cell counts as relaxed if no force is over 0.15 eV/Å. A learned potential proposes how the ions follow a strain or a field, and directions in which it slides are pinned. That can leave one cell's modulus a fifth too high. The moduli are Voigt's averages, an upper bound. Neighbours are counted within 0.4 Å of the sum of their covalent radii but not across four-membered rings, and their means are over the atoms. The mean bond length averages each kind of bond's median. The formation energy is from the elements' crystals, in the same build and at the same cutoff but on their own k-meshes, with no correction. The electrons' responses are plain r²SCAN's. ε∞ and the Born charges are by perturbation theory, on a shifted 2×2×2 mesh. The spectrum is the DFT code's, of independent electrons on a 2×2×2 mesh, with the empty bands raised by HSE06's shift. Tauc's line is fitted where α is 100,000 to 400,000 per cm. The index is at 1550 nm, from that spectrum alone. The index leaves out the defects' absorption, below the Tauc gap or under 0.25 eV in r²SCAN. From that cut up to the foot of the range of Tauc's fit, or to 0.2 eV above the cut if that is higher, ε₂ is capped by a curve of Tauc's form, (1 − cut/E)², which is scaled to meet the spectrum there, so that ε₂ falls to zero with no step. That shape is a choice. The index's standard error holds the cut and the cap still. A nearly gapless cell's index can be a fifth from the others'. The gap between a cell's HSE06 levels is left out where its gap at Γ in r²SCAN+rVV10 is under 0.25 eV, as such a cell may have a lower state with spin. In plain r²SCAN the mean gap of the cells whose HSE06 gaps are given is 0.73 eV at Γ, but 0.65 eV on the spectrum's mesh, so a gap at Γ can overstate a cell's band gap.", "check_against_measurements": "None of these values has been checked against measurements.", "density_g_per_cm3": {"mean": 4.378, "standard_error": 0.063, "cells": 4}, "youngs_modulus_gpa": null, "refractive_index": {"mean": 2.653, "standard_error": 0.055, "cells": 4}, "tauc_gap_ev": {"mean": 1.389, "standard_error": 0.171, "cells": 4}, "mean_coordination": {"mean": 2.638, "standard_error": 0.009, "cells": 4}, "mean_bond_length_angstrom": {"mean": 2.407, "standard_error": 0.003, "cells": 4}, "formation_energy_ev_per_atom": {"mean": -0.245, "standard_error": 0.006, "cells": 4}, "reuss_lower_bound_on_youngs_modulus_gpa": null, "neighbours": {"Ga": {"Se": {"number": 4.012, "median_distance_angstrom": 2.427}}, "Se": {"Ga": {"number": 1.063, "median_distance_angstrom": 2.427}, "Se": {"number": 1.211, "median_distance_angstrom": 2.37}}}, "spectrum": {"note": "Near and below the gap it includes the defect states that so fast a quench leaves. There one cell's transition can dominate, and so coarse a mesh can exaggerate it.", "photon_energy_ev": [0.4, 0.9, 1.4, 1.9, 2.4, 2.9, 3.4, 3.9, 4.4], "epsilon_2": [0.0, 2.418, 0.821, 1.597, 3.61, 5.701, 6.861, 6.741, 6.652]}, "each_cells_hse06_gap_between_levels_at_gamma_ev": [null, 1.56, 0.613, null], "hse06_shift_of_the_spectrum_ev": 0.496, "each_cells_refractive_index": [2.517, 2.693, 2.777, 2.62], "notes_on_the_results": {"why_null": "Values of youngs_modulus_gpa and reuss_lower_bound_on_youngs_modulus_gpa that aren't known to be sound are left out.", "remarks": ["Cell 1 gave no response to a field. Its gap in r²SCAN is under 0.25 eV, at Γ or on a 2×2×2 mesh, which is too narrow for a response to a field.", "Cell 3 gave no response to a field. Its gap in r²SCAN is under 0.25 eV, at Γ or on a 2×2×2 mesh, which is too narrow for a response to a field.", "Cell 4 gave no response to a field. Its gap in r²SCAN is under 0.25 eV, at Γ or on a 2×2×2 mesh, which is too narrow for a response to a field.", "HSE06's highest filled and lowest empty levels at Γ may be a defect's.", "HSE06's shift is how much further apart it puts the six levels on each side of the gap, on average, than r²SCAN does.", "Tauc's line is fitted to the cells' mean r²SCAN spectrum of independent electrons, raised by HSE06's shift, where α is 100,000 to 400,000 cm⁻¹.", "The cells that have a spectrum have a mean density of 4.378 g/cm³.", "The index depends on the place and the shape of its cut. With a linear ramp from 0.2 eV below the cut to 0.2 eV above it, in place of the cap, it would be 2.683."]}, "run_times": ["melt and quench on a learned NEP in LAMMPS, and an anneal on PET-MAD-S 1.6, of which only 4 hot melts are used here, 6 runs (97 to 104 atoms): 869 to 1,240 s each on 4 vCPUs (AMD EPYC, Intel Xeon).", "r²SCAN+rVV10 dynamics in the DFT code, for one of a quench's four stages, 16 runs (97 to 104 atoms): 179 to 266 s each on one H100.", "r²SCAN+rVV10 relaxation, 4 runs (97 to 104 atoms): 331 to 639 s each on 8 vCPUs (Intel Xeon).", "r²SCAN optical spectrum and HSE06 levels in the DFT code, 4 runs (97 to 104 atoms): 107 to 190 s each on 16 vCPUs (AMD EPYC).", "r²SCAN+rVV10 elastic constants in the DFT code, with the ions' moves proposed by the learned potential PET-MAD-S 1.6, 4 runs (97 to 104 atoms): 244 to 306 s each on 16 vCPUs (AMD EPYC, Intel Xeon).", "r²SCAN response to a field in the DFT code (97 atoms): 18 s on one H100.", "r²SCAN+rVV10 force constants in the DFT code, along moves proposed by the learned potential PET-MAD-S 1.6 (97 atoms): 214 s on 16 vCPUs (AMD EPYC)."]}